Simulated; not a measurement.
{"formula": "Cs3YSb2", "space_group": "Ibam", "property": "electric field gradients and quadrupole couplings", "method": {"name": "r²SCAN+rVV10", "program": "dft", "known_error": "In our tests on 74 crystals, 83 quadrupole couplings of various elements lay typically 10% from the measured ones, and within 25% four times in five, though small ones can be far off."}, "notes": ["The gradients are for atoms at rest. Vzz is the tensor's principal value of largest size. A coupling is the size of eQVzz/h, for the isotope's tabulated quadrupole moment Q (Stone, IAEA, INDC(NDS)-0833, 2021). A site's number counts its element's sites in the structure's order.", "Spin–orbit coupling is left out, which can move the gradients at and beside Sb. In our tests it moved some heavy elements' by next to nothing, and Bi's in Bi₂Se₃ by over half.", "The remaining notes are on the crystal's structure and ground state.", "Without spin–orbit coupling, a narrow gap in r²SCAN+rVV10 of a compound of Sb, Te, Hg or Tl can be too wide as well as too narrow."], "structure": {"cell": {"a": 8.988, "b": 16.967, "c": 7.76}, "sites": [["Cs", "4a", 0, 0, 0.25], ["Cs", "8j", 0.2299, 0.3186, 0], ["Y", "4b", 0.5, 0, 0.25], ["Sb", "8j", 0.1851, 0.5971, 0]], "relaxed_in": "r²SCAN+rVV10", "starting_structure": "a guess, made by putting other elements into another crystal's structure, and relaxing or resizing it with learned potentials"}, "values": {"sites": {"Cs1": {"Vzz_1e21_V_per_m2": -15.4, "asymmetry": 0.15, "isotope": "133Cs", "quadrupole_coupling_size_MHz": 1.27, "highest_NQR_line_MHz": 0.273}, "Cs2": {"Vzz_1e21_V_per_m2": 7.9, "asymmetry": 0.73, "isotope": "133Cs", "quadrupole_coupling_size_MHz": 0.656, "highest_NQR_line_MHz": 0.132}, "Y": {"Vzz_1e21_V_per_m2": -4.79, "asymmetry": 0.19}, "Sb": {"Vzz_1e21_V_per_m2": 6.81, "asymmetry": 0.24, "Vzz_axis": "at 83° to its shortest bond (to Y)", "isotope": "121Sb", "quadrupole_coupling_size_MHz": 89.4, "highest_NQR_line_MHz": 26.5}}}, "ground_state": {"method": "r²SCAN+rVV10", "program": "dft", "energy_above_hull_meV_per_atom": 20, "magnetic_order": "none"}, "notes_on_the_results": {"notes": ["By Löwdin's projections, Sb's p orbital along the axis of Vzz holds 1.32 electrons, and the two across it 1.37 each on average. These counts move charge from anions to cations, so they compare only between sites with like neighbours, and to about 0.03 electron. In our tests an imbalance of under 0.2 electron followed the gradient poorly."]}, "run_times": {"this_property": ["r²SCAN+rVV10 single point with electric field gradients (12 atoms, 75 k-points): 55 s on 4 vCPUs (Intel Xeon).", "r²SCAN+rVV10 single point (12 atoms, 75 k-points): 58 s on 4 vCPUs (Intel Xeon).", "Together these used 7.5 vCPU-minutes."]}}